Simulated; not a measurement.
{"formula": "Cs2ScPu3O12", "space_group": "C2/m", "property": "magnetic ordering temperature, exchange couplings and magnons", "method": {"name": "r²SCAN+U (U = 1 eV on Pu) fit to collinear orders' energies, with a classical Monte Carlo", "program": "The DFT code and UppASD 6.0.2", "known_error": "Our tests had too few crystals with such spins to give its error."}, "notes": ["These values belong to the calculated collinear order, which may well not be the real one, and another order would have others.", "The couplings are from the energies of collinear orders, with the relaxed crystal held. 23 runs were made, in cells of up to 72 atoms. The k-meshes have 12 to 18 points.", "The Curie–Weiss temperature is much rougher than an ordering temperature, and can have the wrong sign where couplings compete.", "With a U the couplings and magnons may still be too strong. Classical spins order too low, which can hide that in the temperature.", "An element's sites are numbered as they come in the structure.", "The remaining notes are on the crystal's structure and ground state.", "With spin–orbit coupling a gap in r²SCAN+U is usually too narrow, so it needn't be nearer the real one than the gap without.", "r²SCAN+U can choose the wrong magnetic order, or give one to a crystal that really has none.", "With a U, an order of the f orbitals can distort a crystal far more than it really does."], "caution": "The crystal's structure or ground state is in some doubt; see the notes after the results.", "structure": {"cell": {"a": 12.872, "b": 7.942, "c": 7.461, "beta": 121.93}, "sites": [["Cs", "4i", 0.3813, 0, 0.6461], ["Sc", "2a", 0, 0, 0], ["Pu", "2c", 0, 0, 0.5], ["Pu", "4e", 0.25, 0.25, 0], ["O", "4i", 0.0666, 0, 0.3288], ["O", "4i", 0.3148, 0, 0.0477], ["O", "8j", 0.1246, 0.1894, 0.0562], ["O", "8j", 0.1376, 0.2059, 0.6994]], "relaxed_in": "r²SCAN+U (U = 1 eV on Pu)", "starting_structure": "a calculated one from the Alexandria database"}, "values": {"neel_temperature_K": null}, "ground_state": {"method": "r²SCAN+U", "program": "dft", "energy_above_hull_meV_per_atom": 62, "magnetic_order": "antiferromagnetic"}, "notes_on_the_results": {"notes": ["Because of the f moments of Pu, none of the figures below is given as a value.", "They are fitted to E = −Σ J e·e over pairs of unit vectors, so a positive J favours parallel spins. There are 16 couplings, out to 7.9 Å, which take in those of longer bonds. Of the couplings, 4 are too small to tell from none, and taken as none. The fit misses the energies by 0.01 meV per spin, where those energies span 17 meV per spin. The spins are Pu1 3.0 and Pu2 1.0 μB, by the orders' net moments. Spin–orbit coupling is left out, and the functional describes the f moments of Pu badly, so what follows may be far from the truth.", "The chief couplings in meV, each with the first atom's number of such neighbours and how their spins lie: Pu1–Pu2 +5.86 (4 at 3.94 Å, parallel), −0.18 (4 at 6.40 Å, opposed), +0.21 (4 at 6.86 Å, parallel); Pu2–Pu2 −3.87 (2 at 3.97 Å, parallel), −0.09 (2 at 6.44 Å, opposed), −0.18 (2 at 6.80 Å, parallel), −0.24 (2 at 7.56 Å, opposed), −0.10 (2 at 7.88 Å, parallel), +0.07 (2 at 7.94 Å, parallel); Pu1–Pu1 −0.34 (2 at 7.46 Å, opposed), +0.36 (4 at 7.88 Å, parallel), +0.08 (2 at 7.94 Å, parallel).", "All of one atom's couplings add up to: Pu1 +27.3, Pu2 +5.02 meV. In such a sum each counts as positive where it favours this order. In the model, parallel spins lie 1.1 meV per spin above this order, with the structure held.", "Cooled in UppASD, the model ends in a spiral or canted state, 0.23 meV per spin below this order. That gain is 3.6% of the cooled state's energy. In that state the Pu1–Pu2 pairs at 3.94 Å that are parallel in this order have a mean cosine of +0.79, and the Pu2–Pu2 pairs at 3.97 Å that are parallel in this order have a mean cosine of +0.25.", "In a classical Monte Carlo (UppASD) the cooled state orders at 26 K, against 61 K in mean field. That state isn't the collinear order that was calculated. The Curie–Weiss temperature is +46 K for these classical spins.", "With the same couplings, quantum spins that all had one S would have mean-field and Curie–Weiss temperatures (S + 1)/S times as large as these classical ones. But the model's moments differ in size, and if the real spins do too, no such factor holds.", "The remaining notes are on the crystal's structure and ground state.", "The crystal's relaxation began in space group R-3m with 18 atoms in the primitive cell, and didn't keep that symmetry.", "The ground state's moments on plutonium are the spins alone, without the orbital moments that spin–orbit coupling brings. The real moments on plutonium, and their order, may be quite different, or they may vanish.", "The ground state's band edges weren't searched for again with spin–orbit coupling, so its gap with that may be too wide."]}, "run_times": {"this_property": ["r²SCAN+U single point, 21 runs (spin-polarised): from 18 s (36 atoms, 18 k-points) to 22 min (72 atoms, 12 k-points) on 16 vCPUs, summing to 90 min.", "r²SCAN+U single point, 2 runs (72 atoms, 12 k-points, spin-polarised): 13 to 25 min each on 32 vCPUs (Intel Xeon).", "UppASD, classical Heisenberg Monte Carlo temperature scan with the model's ground state (6 spins and 56 couplings per cell, supercells of some thousands of spins): 24 s on 16 vCPUs (Intel Xeon).", "Together these used 44 vCPU-hours."]}}